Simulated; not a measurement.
{"formula": "Mg2CdO3", "space_group": "P-3m1", "property": "electric field gradients and quadrupole couplings", "method": {"name": "r²SCAN", "program": "dft", "known_error": "In our tests on 74 crystals, 83 quadrupole couplings of various elements lay typically 10% from the measured ones, and within 25% four times in five, though small ones can be far off."}, "notes": ["The gradients are for atoms at rest. Vzz is the tensor's principal value of largest size. A coupling is the size of eQVzz/h, for the isotope's tabulated quadrupole moment Q (Stone, IAEA, INDC(NDS)-0833, 2021). A site's number counts its element's sites in the structure's order.", "The remaining notes are on the crystal's structure and ground state.", "The gap in r²SCAN is typically 20 to 30% too narrow, by our tests."], "structure": {"cell": {"a": 3.08, "c": 7.702}, "sites": [["Mg", "2d", "1/3", "2/3", 0.344], ["Cd", "1a", 0, 0, 0], ["O", "1b", 0, 0, 0.5], ["O", "2d", "1/3", "2/3", 0.8055]], "relaxed_in": "r²SCAN", "starting_structure": "a calculated one from the Open Quantum Materials Database"}, "values": {"sites": {"Mg": {"Vzz_1e21_V_per_m2": 0.37, "asymmetry": 0.0, "Vzz_axis": "along c", "isotope": "25Mg", "quadrupole_coupling_size_MHz": 1.77, "highest_NQR_line_MHz": 0.53}, "Cd": {"Vzz_1e21_V_per_m2": -6.01, "asymmetry": 0.0}, "O1": {"Vzz_1e21_V_per_m2": -1.14, "asymmetry": 0.0, "isotope": "17O", "quadrupole_coupling_size_MHz": 0.706, "highest_NQR_line_MHz": 0.212}, "O2": {"Vzz_1e21_V_per_m2": 1.98, "asymmetry": 0.0, "isotope": "17O", "quadrupole_coupling_size_MHz": 1.22, "highest_NQR_line_MHz": 0.367}}}, "ground_state": {"method": "r²SCAN", "program": "dft", "energy_above_hull_meV_per_atom": 53, "magnetic_order": "none"}, "run_times": {"this_property": ["r²SCAN single point with electric field gradients (6 atoms, 576 k-points): 4 s on 4 vCPUs (AMD EPYC)."]}}